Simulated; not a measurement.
{"formula": "MgPd9Cu2", "space_group": "P4/mmm", "property": "electric field gradients and quadrupole couplings", "method": {"name": "r²SCAN", "program": "dft", "known_error": "In our tests on 74 crystals, 83 quadrupole couplings of various elements lay typically 10% from the measured ones, and within 25% four times in five, though small ones can be far off."}, "caution": "Some of these results are doubtful; see the notes after them.", "structure": {"cell": {"a": 3.864, "c": 11.631}, "sites": [["Mg", "1a", 0, 0, 0], ["Pd", "1c", 0.5, 0.5, 0], ["Pd", "2e", 0, 0.5, 0.5], ["Pd", "2h", 0.5, 0.5, 0.3363], ["Pd", "4i", 0, 0.5, 0.1726], ["Cu", "2g", 0, 0, 0.3366]], "relaxed_in": "r²SCAN", "starting_structure": "a calculated one from the Alexandria database"}, "values": {"sites": null}, "ground_state": {"method": "r²SCAN", "program": "dft", "energy_above_hull_meV_per_atom": 21, "magnetic_order": "none"}, "notes_on_the_results": {"notes": ["The gradients are for atoms at rest. Vzz is the tensor's principal value of largest size, in 10²¹ V/m², and η its asymmetry. C_Q is the size of eQVzz/h, for ⁶³Cu, which has spin 3/2 and Q = −220 mb (Stone, IAEA, INDC(NDS)-0833, 2021). A site's number counts its element's sites in the structure's order. None is given as a value, since a gradient at Cu didn't settle.", "The gradient at Cu didn't settle, since its Vzz of about −0.10 changes by 0.06 on a coarser mesh of k-points.", "Vzz at other sites: Mg −0.02, Pd1 −4.36, Pd2 +1.33, Pd3 +1.49, Pd4 −1.02.", "At another element's site that isn't called unsure, a coarser mesh of k-points may change the gradient by up to a quarter, or by 0.04 × 10²¹ V/m² where it is small."]}, "run_times": {"this_property": ["r²SCAN single point with electric field gradients (12 atoms, 1,152 k-points): 21 s on 16 vCPUs (Intel Xeon).", "r²SCAN single point with electric field gradients (12 atoms, 486 k-points): 30 s on 4 vCPUs (Intel Xeon).", "Together these used 7.6 vCPU-minutes."]}}